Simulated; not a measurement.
{"formula": "ZnFeO3", "space_group": "P-1", "property": "effective masses", "method": {"name": "r²SCAN+U without spin–orbit coupling or phonons, as the bare bands' conductivity masses, averaged over each edge's carriers at 300 K", "program": "The DFT code and BoltzTraP2 26.3.1"}, "notes": ["A carrier's mass is the harmonic mean over directions.", "The distance to the next band is the least at one k-point, among the states within 0.1 eV of the edge.", "The moments are held in their order, which a real crystal may have lost at 300 K. Another order, even of nearly the same energy, can halve or double a heavy mass.", "These masses can depend strongly on the U, and with the same U two codes differed by a quarter in one of our tests. Real carriers in such a crystal may hop as small polarons, which are left out.", "Coordinates of k are in the reciprocal axes of the conventional cell.", "The remaining notes are on the crystal's structure and ground state.", "In our tests on oxides, the gap in r²SCAN with a U missed measured ones by 0.5 eV on average, and was about as often too wide as too narrow.", "r²SCAN+U can choose the wrong magnetic order, or give one to a crystal that really has none."], "caution": "Some of these results are doubtful; see the notes after them.", "values": {"electron_mass_mₑ": 5.1, "electron_masses_by_direction_mₑ": {"at 21° from the normal to the ac plane": 2.4, "at 5° from c": 8.3, "at 3° from the normal to the bc plane": 20}, "electron_density_of_states_mass_mₑ": 8.2, "effective_density_of_conduction_states_at_300_K_per_cm3": 5.9e+20, "conduction_bottom_at": "near k = (0.13, 0.52, 0.04)", "distance_to_the_next_conduction_band_of_its_spin_eV": 1.24, "hole_mass_mₑ": 4.1, "hole_masses_by_direction_mₑ": {"at 17° from [1−1−1]": 2.3, "at 16° from [110]": 6.1, "at 23° from [01−1]": 7.5}, "hole_density_of_states_mass_mₑ": 5.4, "effective_density_of_valence_states_at_300_K_per_cm3": 3.1e+20, "valence_top_at": "Γ", "distance_to_the_next_valence_band_of_its_spin_eV": 0.35}, "structure": {"cell": {"a": 4.947, "b": 5.004, "c": 5.323, "alpha": 62.48, "beta": 65.92, "gamma": 62.9}, "sites": [["Zn", "2i", 0.1352, 0.1344, 0.0901], ["Fe", "2i", 0.3463, 0.3406, 0.4625], ["O", "2i", 0.0814, 0.4452, 0.2506], ["O", "2i", 0.2653, 0.9627, 0.7319], ["O", "2i", 0.449, 0.7161, 0.2697]], "relaxed_in": "r²SCAN+U (U = 2.5 eV on Fe)", "starting_structure": "a calculated one from the Materials Project"}, "ground_state": {"method": "r²SCAN+U", "program": "dft", "energy_above_hull_meV_per_atom": 107, "magnetic_order": "antiferromagnetic", "kind_of_order_is_decided_in_this_method": false}, "notes_on_the_results": {"notes": ["HSE06 puts the conduction bottom near k = (0.27, 0.48, 0), so the electrons' masses may differ from these.", "The gap of these bands, 0.85 eV, is well under HSE06's, 1.94, but HSE06 can overstate the gaps of such compounds, so either may be the nearer.", "The remaining notes are on the crystal's structure and ground state.", "The crystal's relaxation began in space group R-3 with 10 atoms in the primitive cell, and didn't keep that symmetry.", "The magnetic order is undecided, since the states that were compared may fill their orbitals differently.", "Against the structure on which the magnetic orders were first compared, the lowest one's relaxation strains the crystal by up to 4.7% and shifts atoms by up to 0.10 Å."], "on_the_method": {"known_error": "We have no test on magnets or on bands as narrow as its electrons' and holes', whose masses depend strongly on the functional and the U, and whose real carriers often hop as small polarons."}}, "run_times": {"this_property": ["r²SCAN+U single point with band energies, 6 runs (10 atoms, 392 k-points, spin-polarised): from 15 s (bands at 1 k-point) to 40 s (bands at 320 k-points) on 16 vCPUs (AMD EPYC), summing to 3.0 min.", "BoltzTraP2, band interpolation and Boltzmann transport (10 atoms, 6 bands, 811 irreducible k-points): 27 s on 4 vCPUs (AMD EPYC).", "Together these used 50 vCPU-minutes."]}}